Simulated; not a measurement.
{"material": "I4₁/amd YSi₂(103) on P6/mmm LaCu₂(0001)", "family": "joints between two conductors", "design": {"substrate": "LaCu2", "film": "YSi2", "fit": 1}, "method": "One abrupt interface between two stoichiometric slabs in vacuum, at 0 K, with the film strained to the substrate. Indices are on the axes of each space group's standard setting. Each crystal was relaxed beforehand in r²SCAN+rVV10 in VASP. The learned potential PET-MAD ranked its faces and endings, and with D3 chose the arrangement, and but for magnetic metals and some other magnets set the film's thinning and inner displacements and each slab's far face, which DFT holds as they are. r²SCAN+rVV10 in our DFT code (PAW, 480 eV, dipole correction) relaxed up to 6 Å on each side of the interface, and the same atoms of each slab alone, for up to three pairs of endings. The values are those of the pair with the highest work of separation less the cost of its two cuts, which is the potential's less what the bare slabs gain in DFT.", "check_against_measurements": {"summary": "The works were compared with published values for 30 pairs. The 6 pairs of solid elements, whose values rest on estimated surface energies, were 0.27 J/m² off (root mean square), but the 24 of a metal on a carbide, nitride or boride, mostly measured as liquid drops and then raised by 28% (the median by which the solid metals' calculated surface energies exceed their liquids' measured surface tensions), were 1.3 J/m² too high on average, and their differences hardly beat predicting none (1.15 against 1.26 J/m²). The work functions of 41 faces, nearly all of elements, were 0.31 eV off, and 0.11 eV too low on average. Works between other compounds, and the distance, are unchecked. About a fifth of the library was added after this comparison: most of its magnets, ordered alloys and semimetals, every crystal of over 24 atoms, and those with Pr, Nd or a noble gas.", "properties": {"work of separation": {"bar": "missed, with an error in a change of 1.18 J/m², against a bar of 0.45 and 1.44 for predicting no change", "least_change_taken_as_resolved": "1.45 J/m²"}, "contact potential": {"bar": "missed, with an error in a change of 0.41 eV, against a bar of 0.30 and 0.82 for predicting no change", "least_change_taken_as_resolved": "0.45 eV"}}}, "warnings": ["Nothing tests how far the two crystals would react in time, or whether this interface could be grown. Other faces, endings or oxygen contents can give very different values."], "caution": "Some of these results are doubtful; see the notes after them.", "substrate": {"formula": "LaCu2", "space_group": "P6/mmm", "lattice_lengths_A": [4.283, 4.283, 3.848], "face": "(0001)", "cells_in_the_ending": 1, "outer_planes_before_relaxing": "Cu₂, La at 1.9 Å", "on_the_relaxed_bare_face": "each element's outermost atom lies at a depth of 0.0 Å for Cu and 1.8 Å for La", "bare_work_function_eV": 4.33}, "film": {"formula": "YSi2", "space_group": "I4_1/amd", "lattice_lengths_A": [3.953, 3.953, 14.593], "face": "(103)", "cells_in_the_ending": 1, "outer_planes_before_relaxing": "Si, YSi at 0.8 Å, YSi at 1.6 Å, Si at 2.3 Å", "on_the_relaxed_bare_face": "each element's outermost atom lies at a depth of 0.0 Å for Si and 0.8 Å for Y", "note": "The lattice lengths are the unstrained crystal's, and the bare levels the strained film's.", "bare_work_function_eV": 4.28}, "fit": "3 cells of YSi₂(103) on 7 of LaCu₂(0001), with [33-1] along [5-4-10], in 111.2 Å² and 135 atoms; the film is strained by +4.4% and −4.4% in the plane and +0.5% along its normal", "values": {"work_of_separation_J_per_m2": 2.55, "shortest_distance_across_A": 2.26, "contact_potential_eV": -0.05}, "standard_errors": {}, "definitions": {"work_of_separation_J_per_m2": "The energy to part the interface into two relaxed slabs, with the film still strained.", "shortest_distance_across_A": "The shortest distance between an atom of the substrate and one of the film.", "contact_potential_eV": "The film's work function less the substrate's, on the bare faces that join."}, "search": ["the learned potential PET-MAD, with D3's dispersion, relaxed 32 placings of 2 pairs of endings, and has a work of separation of 2.72 J/m² for this one", "LaCu₂ ends, before relaxing and in one cell of its face, in Cu₂, La at 1.9 Å", "YSi₂ ends, before relaxing and in one cell of its face, in Si, YSi at 0.8 Å, YSi at 1.6 Å, Si at 2.3 Å"], "other_endings": ["in the same DFT with LaCu₂ ending in La, Cu₂ at 1.9 Å, which ranks 0.75 J/m² behind: contact potential +1.53 eV and work of separation 1.80 J/m², with a bare work function of 2.75 eV for LaCu₂ and Si–La nearest across (its joined cell's furthest atom, of Si, moved 0.44 Å)"], "bonding": "shortest distance across 2.26 Å (Si–Cu, the film's atom first); contacts within 1.17 times their covalent radii and 0.7 Å of both atoms' shortest: Si–Cu 23.4 per nm² at 2.26–2.71 Å, Y–Cu 12.6 per nm² at 2.74–3.06 Å", "structure": {"cell_A": [[-2.142, 11.128, 0.0], [-8.567, -7.419, 0.0], [0.0, 0.0, 35.84]], "symbols": "La Cu Cu La Cu Cu La Cu Cu La Cu Cu La Cu Cu La Cu Cu La Cu Cu La Cu Cu La Cu Cu La Cu Cu La Cu Cu La Cu Cu La Cu Cu La Cu Cu La Cu Cu La Cu Cu La Cu Cu La Cu Cu La Cu Cu La Cu Cu La Cu Cu Si Si Y Y Si Si Si Si Y Y Si Si Si Si Y Y Si Si Si Si Y Y Si Si Si Si Y Y Si Si Si Si Y Y Si Si Si Si Y Y Si Si Si Si Y Y Si Si Si Si Y Y Si Si Si Si Y Y Si Si Si Si Y Y Si Si Si Si Y Y Si Si", "substrate_atoms": 63, "positions_from_the_learned_potential_A": [[-6.42, -3.72, 7.03], [-6.42, -1.24, 8.67], [-4.28, -2.48, 8.66], [-6.43, -3.72, 10.62], [-6.31, -1.31, 13.08], [-4.26, -2.44, 12.38], [-6.86, -4.04, 14.43], [-6.52, -1.39, 16.05], [-4.63, -2.36, 14.7], [-8.56, -0.01, 7.03], [-8.56, 2.47, 8.67], [-6.42, 1.23, 8.66], [-8.57, -0.01, 10.62], [-8.52, 2.48, 12.47], [-6.41, 1.17, 12.56], [-8.62, 0.04, 14.3], [-8.8, 2.55, 16.22], [-6.96, 1.0, 16.55], [-4.28, -0.01, 7.03], [-4.28, 2.47, 8.67], [-2.14, 1.23, 8.66], [-4.29, -0.01, 10.62], [-4.36, 2.48, 12.51], [-2.24, 1.25, 12.52], [-4.32, 0.42, 14.9], [-4.68, 3.06, 16.79], [-1.84, 0.33, 16.49], [-6.42, 3.7, 7.03], [-6.42, 6.18, 8.67], [-4.28, 4.94, 8.66], [-6.43, 3.7, 10.62], [-6.48, 6.26, 12.84], [-4.34, 4.96, 12.52], [-6.48, 3.74, 14.52], [-6.5, 6.53, 15.75], [-4.18, 5.4, 16.14], [-10.71, 3.7, 7.03], [-8.56, -4.95, 8.67], [-8.56, 4.94, 8.66], [-2.15, 11.12, 10.62], [-8.66, -4.97, 12.35], [-8.56, 4.94, 12.41], [-8.57, -7.38, 14.26], [-9.0, -5.12, 16.54], [-8.39, 4.96, 16.69], [-2.14, 3.7, 7.03], [-2.14, 6.18, 8.67], [-8.56, -2.48, 8.66], [-2.15, 3.7, 10.62], [-2.14, 6.15, 12.42], [-8.57, -2.48, 12.57], [-2.34, 3.64, 14.43], [-1.83, 6.63, 16.35], [-8.82, -2.7, 16.09], [-4.28, 7.41, 7.03], [-2.14, -1.24, 8.67], [-2.14, 8.65, 8.66], [-4.29, 7.41, 10.62], [-2.19, -1.18, 12.49], [-2.12, 8.69, 12.34], [-4.07, 7.5, 14.2], [-2.78, -1.89, 16.3], [-2.51, 9.21, 16.54], [-2.56, -1.95, 28.81], [-6.08, 5.22, 28.19], [-3.64, 0.72, 28.0], [-4.98, -3.15, 27.36], [-8.24, 4.74, 27.5], [-2.43, -1.57, 26.54], [-1.67, 0.64, 25.8], [-5.16, 7.86, 25.01], [-6.27, 4.66, 25.05], [-4.07, -0.53, 24.23], [-5.18, -3.75, 24.29], [-1.52, 1.04, 23.53], [-7.92, 5.66, 22.76], [-2.13, -0.73, 22.02], [-5.37, 7.26, 22.0], [-3.16, 1.96, 21.21], [-4.29, -1.17, 21.2], [-7.79, 6.14, 20.49], [-4.81, -2.82, 19.58], [-1.15, 1.8, 18.84], [-2.28, -1.19, 19.01], [-5.93, 5.78, 18.34], [-3.35, 1.47, 17.91], [-4.81, -2.5, 17.15], [-6.13, -0.71, 28.81], [-7.5, -4.67, 28.19], [-7.21, 1.95, 28.0], [-8.55, -1.92, 27.36], [-1.1, 2.26, 27.5], [-6.0, -0.33, 26.54], [-5.24, 1.87, 25.8], [-6.59, -2.03, 25.01], [-7.7, -5.23, 25.05], [-7.64, 0.7, 24.23], [-8.75, -2.52, 24.29], [-5.09, 2.28, 23.53], [-0.79, 3.19, 22.76], [-5.69, 0.52, 22.02], [-6.8, -2.63, 21.98], [-6.79, 3.24, 21.24], [-7.83, 0.12, 21.19], [-9.2, -3.82, 20.46], [-8.47, -1.59, 19.67], [-4.84, 3.03, 19.1], [-5.82, -0.0, 18.96], [-7.2, -3.83, 18.28], [-6.94, 2.91, 17.82], [-8.29, -0.91, 17.42], [-9.7, 0.52, 28.81], [-2.51, 3.99, 28.19], [-2.21, 10.61, 28.0], [-3.55, 6.74, 27.36], [-4.67, 3.5, 27.5], [-9.57, 0.9, 26.54], [-8.81, 3.11, 25.8], [-1.59, 6.62, 25.01], [-2.7, 3.42, 25.05], [-2.64, 9.36, 24.23], [-3.76, 6.14, 24.29], [-8.66, 3.51, 23.53], [-4.36, 4.42, 22.76], [-9.28, 1.76, 22.02], [-1.79, 6.03, 22.0], [-8.21, -6.64, 21.25], [-2.86, 8.73, 21.18], [-4.2, 4.83, 20.48], [-3.46, 6.98, 19.68], [-8.47, 4.35, 19.0], [-9.44, 1.27, 18.95], [-2.29, 4.56, 18.26], [-10.41, 3.86, 17.58], [-3.68, 7.42, 17.41]], "relaxed_positions_A": [[-6.42, -3.72, 7.03], [-6.42, -1.24, 8.67], [-4.28, -2.48, 8.66], [-6.43, -3.72, 10.62], [-6.31, -1.33, 13.03], [-4.24, -2.46, 12.49], [-6.84, -4.09, 14.49], [-6.53, -1.44, 16.2], [-4.69, -2.33, 14.79], [-8.56, -0.01, 7.03], [-8.56, 2.47, 8.67], [-6.42, 1.23, 8.66], [-8.57, -0.01, 10.62], [-8.52, 2.47, 12.47], [-6.41, 1.16, 12.6], [-8.58, 0.01, 14.33], [-8.81, 2.53, 16.29], [-6.96, 0.98, 16.6], [-4.28, -0.01, 7.03], [-4.28, 2.47, 8.67], [-2.14, 1.23, 8.66], [-4.29, -0.01, 10.62], [-4.36, 2.47, 12.52], [-2.25, 1.22, 12.53], [-4.33, 0.43, 14.96], [-4.68, 3.1, 16.84], [-1.89, 0.21, 16.54], [-6.42, 3.7, 7.03], [-6.42, 6.18, 8.67], [-4.28, 4.94, 8.66], [-6.43, 3.7, 10.62], [-6.48, 6.25, 12.73], [-4.33, 4.95, 12.51], [-6.46, 3.77, 14.53], [-6.45, 6.61, 15.87], [-4.15, 5.4, 16.21], [-10.71, 3.7, 7.03], [-8.56, -4.95, 8.67], [-8.56, 4.94, 8.66], [-2.15, 11.12, 10.62], [-8.67, -5.0, 12.38], [-8.56, 4.92, 12.42], [-8.56, -7.42, 14.29], [-9.18, -5.12, 16.62], [-8.33, 4.95, 16.72], [-2.14, 3.7, 7.03], [-2.14, 6.18, 8.67], [-8.56, -2.48, 8.66], [-2.15, 3.7, 10.62], [-2.12, 6.14, 12.4], [-8.56, -2.5, 12.57], [-2.34, 3.63, 14.44], [-1.83, 6.67, 16.4], [-8.85, -2.72, 16.15], [-4.28, 7.41, 7.03], [-2.14, -1.24, 8.67], [-2.14, 8.65, 8.66], [-4.29, 7.41, 10.62], [-2.17, -1.2, 12.49], [-2.12, 8.69, 12.36], [-4.06, 7.46, 14.22], [-2.84, -2.04, 16.41], [-2.56, 9.23, 16.6], [-2.56, -1.88, 28.87], [-6.07, 5.29, 28.25], [-3.63, 0.79, 28.07], [-4.97, -3.08, 27.42], [-8.24, 4.8, 27.56], [-2.43, -1.5, 26.61], [-1.66, 0.71, 25.87], [-5.15, 7.93, 25.08], [-6.26, 4.73, 25.12], [-4.06, -0.46, 24.3], [-5.18, -3.68, 24.36], [-1.52, 1.11, 23.59], [-7.92, 5.73, 22.83], [-2.14, -0.68, 22.07], [-5.37, 7.32, 22.08], [-3.17, 2.03, 21.32], [-4.29, -1.11, 21.27], [-7.82, 6.11, 20.55], [-4.87, -2.86, 19.72], [-1.15, 1.78, 18.96], [-2.33, -1.21, 19.09], [-5.94, 5.77, 18.43], [-3.3, 1.53, 17.94], [-4.86, -2.51, 17.34], [-6.13, -0.64, 28.87], [-7.5, -4.6, 28.25], [-7.2, 2.02, 28.07], [-8.54, -1.85, 27.42], [-1.1, 2.33, 27.56], [-6.0, -0.27, 26.61], [-5.23, 1.94, 25.87], [-6.58, -1.97, 25.08], [-7.69, -5.16, 25.12], [-7.63, 0.77, 24.3], [-8.75, -2.45, 24.36], [-5.09, 2.35, 23.59], [-0.78, 3.25, 22.83], [-5.7, 0.57, 22.08], [-6.81, -2.6, 22.06], [-6.79, 3.3, 21.32], [-7.84, 0.17, 21.26], [-9.23, -3.78, 20.53], [-8.47, -1.58, 19.75], [-4.85, 3.01, 19.15], [-5.85, 0.01, 19.05], [-7.26, -3.88, 18.35], [-6.92, 2.91, 17.82], [-8.32, -0.92, 17.5], [-9.69, 0.59, 28.87], [-2.5, 4.06, 28.25], [-2.2, 10.68, 28.07], [-3.55, 6.81, 27.42], [-4.67, 3.57, 27.56], [-9.57, 0.97, 26.61], [-8.8, 3.18, 25.87], [-1.58, 6.69, 25.08], [-2.69, 3.49, 25.12], [-2.64, 9.43, 24.3], [-3.75, 6.21, 24.36], [-8.66, 3.58, 23.59], [-4.35, 4.49, 22.83], [-9.28, 1.82, 22.07], [-1.79, 6.09, 22.07], [-8.19, -6.59, 21.35], [-2.84, 8.79, 21.25], [-4.2, 4.83, 20.54], [-3.49, 7.0, 19.78], [-8.48, 4.32, 19.03], [-9.46, 1.27, 19.01], [-2.31, 4.57, 18.34], [-10.41, 3.93, 17.56], [-3.66, 7.38, 17.5]], "largest_force_eV_per_A": 0.038}, "notes_on_the_results": {"warnings": ["The joined cell has rearranged, moving an atom of Cu in LaCu₂ by 1.6 Å, and another search could end elsewhere.", "In the joined cell, through much of the slab of LaCu₂, some distances between neighbours have changed by about 0.5 Å beyond any strain, so it may no longer have the structure that is named."]}, "run_times": ["structure search with the learned potential PET-MAD and D3 (135 atoms): 250 s on 16 vCPUs (AMD EPYC).", "r²SCAN+rVV10 relaxation of a slab in our DFT code, 3 runs (63 to 135 atoms): 271 to 1,959 s each on 16 vCPUs (AMD EPYC).", "r²SCAN+rVV10 single point of a slab in our DFT code, 3 runs (63 to 135 atoms): 528 to 5,602 s each on 16 vCPUs (AMD EPYC, Intel Xeon).", "r²SCAN+rVV10 relaxation of a slab in our DFT code, 2 runs (72 to 135 atoms): 59 to 595 s each on 16 vCPUs (AMD EPYC, Intel Xeon).", "r²SCAN+rVV10 single point of a slab in our DFT code, 2 runs (72 to 135 atoms): 66 to 337 s each on 16 vCPUs (AMD EPYC)."]}